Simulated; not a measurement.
{"material": "amorphous Ti₃₈Ba₃₁Nb₃₁ oxide", "family": "optical oxide films and glasses", "design": {"base": "Nb", "second": "Ti", "second_percent": 38, "third": "Ba", "third_percent": 31, "fourth": null, "fourth_percent": 0}, "nominal_atomic_percent": {"Ba": 10.9, "Nb": 10.9, "O": 64.85, "Ti": 13.36}, "method": "One cell of this glass, which learned potentials quenched from the melt and DFT then relaxed. One cell's values scatter about the glass's. Springs kept the hot anions from pairing. So fast a quench leaves more disorder than a real glass has, and the composition may really crystallise or unmix. VASP then calculated the cells in r²SCAN+rVV10 at one k-point, without spin. A cell counts as relaxed if no force is over 0.15 eV/Å. A learned potential proposes how the ions follow a strain or a field, and directions in which it slides are pinned. That can leave one cell's modulus a fifth too high. The moduli are Voigt's averages, an upper bound. Neighbours are counted within 1.32 times the cation's usual distance to its three nearest anions, and their means are over the cations. The mean bond length averages each kind of bond's median. The formation energy is from the elements' crystals and molecules, whose runs had their own cutoff and k-meshes, with no correction. The electrons' responses are plain r²SCAN's. The spectrum is of independent electrons on a finer mesh, with the empty bands raised by HSE06's shift. Tauc's line is fitted where α is 30,000 to 200,000 per cm, and no gap is given where it ends well below the cells' lowest transitions. The index is at 633 nm, from ε∞ in a finite field, with that spectrum's dispersion.", "check_against_measurements": {"summary": "Against measurements on dense films and bulk glasses of oxides and oxynitrides, this method's mean error, and its root-mean-square error in a change, were: density 1% low and 5% (45 cases); Young's modulus 18% low and 21% (29 cases); index 1% high and 3% (34 cases); dielectric constant κ 3% low and 37% (76 cases); Tauc gap 13% low and 23% (31 cases, and 1 with no value). Over amorphous materials of all sorts, they were 1% high and 2% for 50 bond lengths, and 1% high and 13% for 53 coordination numbers. No formation energy or thermal conductivity was compared.", "properties": {"density": {"bar": "met", "least_change_taken_as_resolved": "12%"}, "Young's modulus": {"bar": "missed, with an error in a change of 21% (23% among films), against a bar of 11% and 64% for predicting no change", "least_change_taken_as_resolved": "26%"}, "refractive index": {"bar": "missed, with an error in a change of 4.1% among films, against a bar of 3.5% and 19% for predicting no change", "least_change_taken_as_resolved": "7%"}, "dielectric constant κ": {"bar": "missed, with an error in a change of 37% (45% among films), against a bar of 15% and 90% for predicting no change", "least_change_taken_as_resolved": "57%"}, "Tauc gap": {"bar": "missed, with an error in a change of 23%, against a bar of 9% and 39% for predicting no change", "least_change_taken_as_resolved": "26%"}, "mean bond length": {"bar": "missed, with an error in a change of 2.7% among films, against a bar of 2% and 22% for predicting no change", "least_change_taken_as_resolved": "4%"}, "mean coordination number": {"bar": "missed, with an error in a change of 13% (15% among films), against a bar of 10% and 69% for predicting no change", "least_change_taken_as_resolved": "17%"}}}, "atoms_in_the_cell": {"Ba": 11, "Nb": 12, "O": 67, "Ti": 13}, "density_g_per_cm3": 4.325, "youngs_modulus_gpa": 50.027, "mean_coordination": 6.056, "mean_bond_length_angstrom": 2.275, "formation_energy_ev_per_atom": -3.18, "static_dielectric_constant": 14.898, "refractive_index": 1.968, "tauc_gap_ev": 4.669, "bulk_modulus_gpa": 53.298, "shear_modulus_gpa": 18.617, "electronic_dielectric_constant": 3.719, "hse06_gap_between_levels_at_gamma_ev": 4.469, "failures": [], "structure_from_the_learned_potential": {"cubic_cell_side_angstrom": 11.854, "positions_angstrom": {"Ba": [[10.308, 5.182, 9.534], [7.366, 3.081, 4.353], [11.093, 8.332, 3.666], [6.5, 2.867, 8.919], [1.823, 2.304, 9.002], [4.629, 0.304, 11.512], [7.909, 9.308, 0.306], [0.377, 8.125, 10.925], [1.75, 0.308, 5.111], [2.866, 6.084, 8.886], [0.08, 4.452, 5.087]], "Nb": [[4.499, 3.805, 0.315], [6.671, 6.06, 10.152], [5.063, 0.324, 6.963], [10.115, 11.335, 6.476], [4.08, 4.381, 6.208], [10.45, 2.164, 2.004], [4.401, 7.908, 11.533], [5.26, 11.324, 3.491], [7.55, 9.233, 5.929], [2.731, 9.851, 2.152], [8.207, 11.307, 3.098], [0.375, 11.727, 11.514]], "O": [[6.26, 7.781, 5.403], [5.444, 4.709, 10.555], [11.499, 10.026, 6.372], [5.144, 6.52, 2.954], [2.72, 5.28, 3.51], [8.536, 6.306, 1.713], [8.05, 0.393, 10.176], [11.487, 3.692, 1.306], [7.696, 9.757, 9.606], [9.236, 2.857, 9.048], [1.221, 7.923, 8.265], [4.435, 9.425, 3.381], [5.252, 7.315, 9.805], [11.15, 10.342, 11.011], [11.559, 3.487, 7.756], [4.117, 5.883, 0.445], [10.945, 5.883, 0.156], [4.475, 6.293, 6.907], [11.653, 7.083, 5.926], [4.228, 3.595, 7.835], [4.299, 3.293, 4.653], [2.312, 4.691, 6.369], [1.87, 2.428, 3.729], [9.328, 3.255, 6.121], [2.532, 4.24, 1.234], [6.935, 5.507, 8.374], [2.852, 8.037, 10.641], [6.263, 4.907, 5.784], [11.598, 0.802, 1.224], [1.598, 9.822, 3.541], [6.671, 11.0, 1.95], [10.91, 2.246, 3.688], [9.225, 2.296, 11.82], [9.339, 10.106, 2.397], [7.561, 7.785, 7.391], [3.728, 11.572, 2.277], [11.298, 1.111, 10.246], [11.282, 0.956, 6.515], [5.828, 0.216, 8.828], [1.328, 6.503, 1.208], [8.355, 7.211, 10.093], [8.976, 3.675, 2.04], [6.773, 10.096, 4.327], [7.994, 4.692, 11.026], [6.546, 10.708, 6.937], [6.429, 4.494, 1.518], [4.386, 2.695, 1.874], [5.95, 1.8, 6.529], [1.548, 10.28, 0.776], [9.132, 0.554, 7.839], [7.016, 8.126, 2.529], [6.403, 7.095, 0.132], [1.065, 4.732, 10.524], [8.841, 1.029, 2.38], [4.393, 11.487, 5.175], [10.866, 5.841, 3.13], [5.021, 9.586, 11.806], [3.3, 0.701, 7.366], [6.273, 2.502, 11.755], [1.978, 0.278, 10.715], [8.882, 9.991, 7.424], [9.039, 8.752, 5.108], [10.4, 7.918, 8.555], [6.483, 0.781, 3.853], [3.299, 8.091, 1.531], [9.128, 11.538, 4.936], [3.655, 2.801, 10.941]], "Ti": [[8.638, 8.386, 8.735], [0.815, 4.859, 0.408], [3.144, 3.416, 3.15], [6.726, 6.333, 1.741], [7.702, 3.462, 0.46], [7.595, 11.278, 8.616], [11.721, 8.241, 7.218], [9.498, 1.495, 10.234], [10.066, 5.278, 1.706], [10.178, 2.435, 7.361], [5.677, 8.105, 3.643], [2.955, 6.149, 1.937], [6.248, 6.342, 6.766]]}}, "structure_relaxed_by_dft": {"cubic_cell_side_angstrom": 11.837, "positions_angstrom": {"Ba": [[10.285, 5.17, 9.513], [7.33, 3.085, 4.312], [11.076, 8.332, 3.653], [6.496, 2.869, 8.908], [1.818, 2.297, 8.969], [4.624, 0.327, 11.49], [7.878, 9.313, 0.289], [0.376, 8.11, 10.901], [1.736, 0.29, 5.117], [2.876, 6.042, 8.897], [0.084, 4.453, 5.08]], "Nb": [[4.48, 3.815, 0.305], [6.664, 6.063, 10.139], [5.058, 0.323, 6.961], [10.099, 11.311, 6.493], [4.087, 4.368, 6.215], [10.445, 2.151, 2.014], [4.383, 7.91, 11.513], [5.25, 11.307, 3.491], [7.547, 9.24, 5.925], [2.722, 9.845, 2.14], [8.189, 11.292, 3.099], [0.388, 11.704, 11.482]], "O": [[6.246, 7.779, 5.406], [5.436, 4.708, 10.542], [11.494, 10.013, 6.419], [5.125, 6.526, 2.931], [2.708, 5.271, 3.5], [8.533, 6.318, 1.643], [8.086, 0.333, 10.212], [11.48, 3.686, 1.315], [7.605, 9.707, 9.585], [9.208, 2.848, 9.041], [1.208, 7.877, 8.278], [4.439, 9.412, 3.33], [5.242, 7.306, 9.781], [11.144, 10.336, 10.928], [11.523, 3.498, 7.732], [4.093, 5.889, 0.428], [10.925, 5.873, 0.144], [4.472, 6.274, 6.914], [11.649, 7.076, 5.902], [4.22, 3.578, 7.844], [4.312, 3.306, 4.633], [2.313, 4.665, 6.361], [1.879, 2.419, 3.717], [9.3, 3.244, 6.096], [2.539, 4.235, 1.225], [6.941, 5.49, 8.365], [2.846, 8.048, 10.603], [6.258, 4.891, 5.787], [11.555, 0.791, 1.201], [1.596, 9.803, 3.535], [6.662, 10.993, 1.941], [10.934, 2.217, 3.694], [9.225, 2.31, 11.811], [9.326, 10.093, 2.379], [7.554, 7.778, 7.39], [3.712, 11.566, 2.282], [11.29, 1.129, 10.211], [11.265, 0.95, 6.527], [5.833, 0.233, 8.828], [1.311, 6.488, 1.203], [8.34, 7.2, 10.096], [8.973, 3.682, 2.057], [6.753, 10.05, 4.303], [7.979, 4.68, 10.998], [6.574, 10.715, 6.917], [6.423, 4.492, 1.512], [4.401, 2.693, 1.863], [5.931, 1.807, 6.518], [1.534, 10.284, 0.764], [9.103, 0.551, 7.836], [7.041, 8.095, 2.541], [6.372, 7.096, 0.134], [1.058, 4.726, 10.499], [8.821, 1.048, 2.405], [4.396, 11.453, 5.174], [10.845, 5.843, 3.122], [4.999, 9.587, 11.813], [3.294, 0.7, 7.357], [6.27, 2.503, 11.728], [1.987, 0.291, 10.684], [8.879, 9.973, 7.464], [9.051, 8.752, 5.134], [10.381, 7.867, 8.537], [6.493, 0.759, 3.881], [3.266, 8.081, 1.514], [9.076, 11.48, 4.966], [3.654, 2.812, 10.903]], "Ti": [[8.627, 8.377, 8.729], [0.801, 4.849, 0.405], [3.152, 3.413, 3.142], [6.719, 6.33, 1.735], [7.694, 3.456, 0.46], [7.585, 11.257, 8.636], [11.706, 8.215, 7.217], [9.497, 1.492, 10.233], [10.044, 5.278, 1.696], [10.15, 2.43, 7.349], [5.681, 8.1, 3.641], [2.945, 6.149, 1.928], [6.245, 6.336, 6.758]]}}, "run_times": ["melt and quench on the learned potential PET-MAD-S 1.6 (with VASP's single points, to correct its pressure), 6 runs (96 to 103 atoms): 4,205 to 12,384 s each on 4 vCPUs (AMD EPYC, Intel Xeon).", "r²SCAN+rVV10 relaxation in VASP, 6 runs (96 to 103 atoms): 880 to 5,901 s each on 16 vCPUs (AMD EPYC, Intel Xeon).", "r²SCAN response to a field in VASP, 4 runs (96 to 103 atoms): 2,059 to 3,053 s each on 16 vCPUs (AMD EPYC, Intel Xeon).", "r²SCAN+rVV10 force constants in VASP, 4 runs (96 to 103 atoms): 1,204 to 1,757 s each on 16 vCPUs (AMD EPYC).", "r²SCAN+rVV10 elastic constants in VASP, 6 runs (96 to 103 atoms): 916 to 2,498 s each on 16 vCPUs (AMD EPYC, Intel Xeon).", "HSE06 levels in VASP, 4 runs (96 to 103 atoms): 322 to 559 s each on 16 vCPUs (AMD EPYC, Intel Xeon).", "r²SCAN optical spectrum in VASP, 4 runs (96 to 103 atoms): 813 to 975 s each on 16 vCPUs (AMD EPYC, Intel Xeon).", "r²SCAN response to a field in VASP (again, by damped steps, as the Born charges had missed their sum rule) (103 atoms): 2,723 s on 16 vCPUs (Intel Xeon)."]}